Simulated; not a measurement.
{"formula": "Li4ScNp3S8", "space_group": "R-3m", "property": "magnetic ground state among collinear orders", "method": {"name": "r²SCAN", "program": "dft", "known_error": "On compounds of Ce, Yb and the actinides in our tests, it told rightly whether a magnet has a net moment or is an antiferromagnet in 29 of 41, and gave moments to 30 of 43 that have no magnetic order."}, "notes": ["The moments are spins alone, and a site's is that within a sphere whose radius is about 0.4 of its atom's shortest bond.", "A label such as S1 counts that element's sites, in the structure's order.", "The values with spin–orbit coupling rest on a further run, with no atom moved and the spins started along c. All the others leave it out. A small change in an actinide's spin doesn't show that the coupling matters little.", "A partly filled 5f shell has several states in r²SCAN, and a calculation can end in one that is up to 0.1 eV per atom above the lowest, with another gap and another ranking of the magnetic orders.", "The moments on neptunium are the spins alone, without the orbital moment, which opposes the spin and is usually as large or larger. The real moments on neptunium, and their order, may be quite different, or they may vanish.", "r²SCAN can give a metal moments that are too large, or that the real one lacks, and can choose the wrong order."], "caution": "Some of these results are doubtful; see the notes after them.", "values": {"magnetic_order": "ferromagnetic", "kind_of_order_is_decided_in_this_method": false, "net_moment_μB_per_formula_unit": 12.0, "magnetisation_T": 0.42, "site_moments_μB": {"Sc": 0.07, "Np": 3.59, "S1": -0.05}, "with_spin_orbit": {"sizes_of_spin_moments_μB": {"Np": 3.45}, "net_spin_moment_μB_per_formula_unit": 11.62}, "without_it_on_the_same_k_points": {"sizes_of_spin_moments_μB": {"Np": 3.59}, "net_spin_moment_μB_per_formula_unit": 12.0}, "list_of_orders": [{"order": "spins opposed in none of the Np–Np pairs at 3.95 Å, all at 6.55 Å and none at 6.84 Å", "energy_meV_per_magnetic_atom": -0.6}, {"order": "parallel spins", "energy_meV_per_magnetic_atom": 0}, {"order": "spins opposed in 2/3 of the Np–Np pairs at 3.95 Å, 2/3 at 6.55 Å and 1/3 at 6.84 Å", "energy_meV_per_magnetic_atom": 18.8}, {"order": "spins opposed in 2/3 of the Np–Np pairs at 3.95 Å, 1/3 at 6.55 Å and 1/3 at 6.84 Å", "energy_meV_per_magnetic_atom": 21}]}, "structure": {"cell": {"a": 7.899, "c": 18.436}, "sites": [["Li", "3a", 0, 0, 0], ["Li", "9e", 0.5, 0, 0], ["Sc", "3b", 0, 0, 0.5], ["Np", "9d", 0.5, 0, 0.5], ["S", "6c", 0, 0, 0.2519], ["S", "18h", 0.1581, 0.8419, 0.5825]], "relaxed_in": "r²SCAN", "starting_structure": "a calculated one from the Alexandria database"}, "ground_state": {"method": "r²SCAN", "program": "dft", "energy_above_hull_meV_per_atom": 40}, "notes_on_the_results": {"notes": ["By their coarse meshes of k-points, the list's energies can be several meV off.", "The magnetic order is undecided, since the lowest states are too close to rank with confidence. One of them has opposed spins and no net moment, and the values are for another.", "No state is clearly lower than this one, of those found from six collinear starts. The list's distances and energies, per Np, are from rougher runs with fewer k-points, on the structure relaxed from parallel spins. With the full k-points, and relaxed only where that promised a gain, the best other state lies 0.1 meV per Np lower. That is so slight that parallel spins are shown by convention. The gap depends on the order: in r²SCAN and on the same k-points, another state, with opposed spins and no net moment, has a gap of 0.22 eV. The list leaves out further states, from +84 up.", "It is a half-metal, with its gap in the minority spin. r²SCAN puts the filled 5f levels of neptunium too high and the empty ones too low, which can close a gap, and then makes its magnetic order and spin polarisation unreliable.", "The ground state's bands, in r²SCAN, touch or overlap only slightly, and that functional can close a real gap."]}}